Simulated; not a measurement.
{"formula": "SrGeSe3", "space_group": "C2/m", "property": "spin–orbit splittings at the band edges", "method": {"name": "r²SCAN with spin–orbit coupling", "program": "dft", "known_error": "In our tests on 11 semiconductors with no atom heavier than tellurium, r²SCAN's split-off energies were typically 5% under the measured ones (in Carrier and Wei, arXiv:cond-mat/0403409), while its gaps are usually too narrow, and its spin splittings have had only one test against measurement (Sakano et al., arXiv:1205.3005)."}, "notes": ["The bands, and so the gap, were made self-consistent with spin–orbit coupling, with no atom moved.", "The crystal has an inversion, which with time reversal keeps every level twofold, so no band's spins are split.", "Coordinates of k are in the reciprocal axes of the conventional cell.", "The remaining notes are on the crystal's structure and ground state.", "The gap in r²SCAN+rVV10 is typically 20 to 30% too narrow, by our tests."], "structure": {"cell": {"a": 12.201, "b": 9.441, "c": 4.78, "beta": 92.18}, "sites": [["Sr", "4i", 0.2093, 0, 0.7664], ["Ge", "4g", 0, 0.3249, 0], ["Se", "4i", 0.3961, 0, 0.247], ["Se", "8j", 0.1356, 0.2067, 0.2558]], "relaxed_in": "r²SCAN+rVV10", "starting_structure": "a calculated one from the Alexandria database"}, "values": {"r²SCAN_gap_without_the_coupling_eV": 1.49, "r²SCAN_gap_with_the_coupling_eV": 1.48, "valence_top_at": "zone-boundary point k = (1, 0, 0)", "conduction_bottom_at": "Γ", "valence_spin_splitting_meV": 0, "valence_spin_splitting_coefficient_α_eV_Å": 0, "conduction_spin_splitting_meV": 0, "conduction_spin_splitting_coefficient_α_eV_Å": 0}, "ground_state": {"method": "r²SCAN+rVV10", "program": "dft", "energy_above_hull_meV_per_atom": 63, "magnetic_order": "none"}, "notes_on_the_results": {"notes": ["Without the coupling, neither edge is a threefold level that lies clear of the other bands, so no split-off energy is given."]}, "run_times": {"this_property": ["r²SCAN single point, 2 runs (10 atoms): 8 s (32 k-points) and 17 s (147 k-points) on 4 vCPUs (AMD EPYC).", "r²SCAN single point with band energies (10 atoms, 32 k-points, bands at 88 k-points): 12 s on 16 vCPUs (AMD EPYC).", "r²SCAN single point with band energies (10 atoms, 32 k-points, bands at 27 k-points): 16 s on 4 vCPUs (AMD EPYC).", "r²SCAN+SOC single point with band energies (10 atoms, 32 k-points, with a search for the band edges over many further k-points): 16 s on 16 vCPUs (AMD EPYC).", "Together these used 10 vCPU-minutes."]}}